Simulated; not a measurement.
{"material": "amorphous Al₇₂Ti₁₅Te₁₃ oxide", "nominal_atomic_percent": {"Al": 27.27, "O": 62.12, "Te": 4.92, "Ti": 5.68}, "how_its_cells_were_made": "The learned potential PET-MAD-S 1.6 cooled 6 melts of about 102 atoms (starting temperature 2800 to 3200 K) at 62 to 71 K/ps, with its pressure corrected to DFT's, to 45% of their starting temperature, and then to 300 K in a few ps. VASP, in r²SCAN+rVV10 without spin, then relaxed each glass's atoms and volume at 0 K. Springs kept the hot anions from pairing. So fast a quench leaves more disorder than a real glass has, and the composition may really crystallise or unmix.", "cell": "Number 3 of 6. One cell's values scatter about the glass's.", "atoms_in_the_cell": {"Al": 28, "O": 64, "Te": 5, "Ti": 6}, "structure": {"method": "A learned potential's quench, last relaxed in r²SCAN+rVV10 by our DFT code.", "cubic_cell_side_angstrom": 10.647, "positions_angstrom": {"Al": [[5.41, 8.12, 4.81], [10.35, 1.69, 0.66], [5.51, 0.25, 3.77], [4.47, 2.67, 7.42], [10.56, 9.14, 3.5], [6.99, 1.0, 7.89], [7.08, 6.62, 2.52], [1.97, 8.09, 10.2], [0.94, 6.32, 4.87], [6.95, 8.36, 7.48], [7.74, 2.11, 0.19], [4.17, 10.59, 6.51], [8.35, 5.41, 10.59], [1.85, 7.97, 2.2], [2.41, 1.69, 9.64], [5.91, 4.44, 9.74], [9.57, 7.88, 0.69], [1.25, 1.29, 6.79], [0.37, 4.33, 1.75], [7.36, 9.82, 10.15], [8.48, 7.39, 5.41], [8.18, 3.89, 6.78], [0.71, 1.49, 3.46], [0.36, 3.59, 5.86], [2.97, 4.73, 9.04], [8.23, 10.35, 2.26], [5.44, 8.88, 1.74], [9.18, 5.02, 4.06]], "O": [[2.07, 4.64, 1.32], [8.27, 6.7, 1.24], [3.32, 0.96, 0.24], [7.07, 0.86, 9.67], [9.3, 3.81, 5.4], [9.9, 6.29, 5.56], [9.36, 8.94, 4.99], [4.45, 6.78, 5.46], [0.79, 2.06, 5.11], [1.1, 2.62, 10.34], [8.02, 6.39, 3.97], [0.53, 0.14, 0.24], [9.38, 6.72, 9.75], [4.48, 3.65, 5.9], [2.84, 8.94, 0.83], [3.23, 7.3, 9.23], [3.19, 6.81, 2.42], [6.91, 9.68, 1.18], [4.9, 1.78, 4.21], [8.74, 1.07, 1.29], [1.76, 7.31, 6.23], [7.23, 0.07, 3.66], [1.22, 5.0, 9.08], [6.69, 6.02, 9.77], [4.1, 4.02, 3.05], [9.03, 9.23, 10.2], [0.73, 7.55, 0.8], [9.94, 4.53, 0.33], [5.96, 7.91, 3.12], [0.47, 2.83, 7.48], [5.16, 7.63, 0.63], [4.27, 4.96, 10.34], [6.02, 5.24, 2.05], [6.99, 5.04, 6.19], [10.63, 10.65, 6.53], [7.68, 10.1, 7.29], [1.45, 9.71, 2.7], [0.07, 5.17, 3.25], [7.4, 3.83, 10.43], [5.29, 1.06, 7.39], [3.23, 2.94, 8.68], [1.53, 4.76, 5.44], [9.37, 2.23, 9.88], [4.56, 10.23, 2.42], [6.89, 8.15, 5.7], [0.85, 7.62, 3.68], [6.39, 2.34, 1.54], [4.88, 9.82, 5.04], [10.07, 0.28, 3.74], [3.01, 1.29, 6.35], [6.37, 8.78, 9.15], [9.22, 4.74, 8.08], [3.74, 9.12, 7.27], [0.84, 8.71, 8.98], [0.18, 2.56, 2.16], [9.35, 8.94, 2.2], [1.61, 0.61, 8.47], [7.9, 2.25, 7.17], [3.6, 5.47, 7.58], [8.53, 7.47, 7.33], [2.42, 1.37, 2.97], [5.64, 3.82, 8.15], [8.36, 4.03, 2.76], [5.62, 7.03, 7.65]], "Te": [[6.54, 3.56, 2.94], [3.38, 2.88, 4.42], [9.0, 0.12, 5.56], [10.07, 6.53, 7.99], [10.53, 10.32, 9.14]], "Ti": [[10.62, 3.62, 9.26], [3.66, 5.26, 1.69], [2.86, 0.03, 1.68], [5.25, 7.2, 9.57], [5.26, 5.41, 6.58], [3.25, 7.38, 7.11]]}}, "density": {"method": "The volume that VASP's r²SCAN+rVV10 gave after the learned potential's quench.", "known_error": "It was 4% from the measured density (root mean square) in 45 oxide glasses and dense films.", "g_per_cm3": 3.72}, "thermal_conductivity": {"method": "Calculated by the harmonic theory of Allen and Feldman, in r²SCAN+rVV10 without spin, by our plane-wave PAW DFT code. That relaxed the cell's atoms again at its volume, to 0.003 eV/Å, and found its force constants by perturbation theory, at 500 eV and Γ. They were interpolated to 4×4×4 wavevectors, with the long-ranged forces of the Born charges. A mode's diffusivity sums its couplings to the others by the heat flux, and we gave that sum's delta function a Gaussian's standard deviation of 1.3 meV, which is four spacings of the lower half of the modes. The modes have Bose–Einstein statistics, and the structure is frozen at every temperature. Anharmonicity, the long free paths of sound waves, any electrons' heat and a film's interfaces are left out.", "known_error": "It usually reads low, and it failed its check on films. For about 55 bulk oxide glasses at room temperature, it gave a median 0.8 of the measured value, and 0.65 to 1.1 for eight in ten. About a quarter of those were measured as diffusivities, which we multiplied by our own heat capacities. For 19 oxide and nitride films the median was 0.8 too, but that range was 0.5 to 1.6, and it predicted the changes between one laboratory's films no better than assuming none. In–Zn and In–Ga–Zn oxides read 0.45 to 0.75, and no oxide of Hf or Zr could be checked. Other temperatures are nearly unchecked, and the cold values can be much lower still, as Si₃N₄'s was at 100 K.", "at_300_k_w_per_m_k": 1.18, "along_x_y_and_z_at_300_k_w_per_m_k": [1.11, 1.21, 1.22], "by_temperature_w_per_m_k": {"100 K": 0.485, "150 K": 0.741, "200 K": 0.934, "250 K": 1.08, "300 K": 1.18, "400 K": 1.31, "500 K": 1.39, "600 K": 1.44}}, "dielectric_response": {"method": "Perturbation theory in r²SCAN+rVV10 by our DFT code, on a shifted 2×2×2 mesh, with the ions' part from the harmonic modes at Γ. One soft mode can dominate that part in a cell.", "known_error": "These weren't themselves checked against measurements. In 356 oxide cells both constants were a median 2% above those of a method in VASP, whose static constant erred by about 25% against measured oxides. That one was 1.6 to 1.8 times too high for five of nine films with much La or Zr, and only 0.4 to 0.6 of the four highest measured constants, those of Nb₂O₅, SrTa₂O₆, LaLuO₃ and a bismuth borate.", "electronic_dielectric_constant": 3.48, "static_dielectric_constant": 12.4, "mean_born_charges_e": {"Al": 2.94, "O": -2.03, "Te": 4.27, "Ti": 4.38}}, "run_times": ["r²SCAN+rVV10 relaxation, perturbation theory with a field and Allen–Feldman sums in our DFT code (103 atoms): 467 s on 16 vCPUs (AMD EPYC)."]}